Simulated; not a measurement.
{"formula": "Zr5InPb3", "space_group": "P6_3/mcm", "property": "electric field gradients and quadrupole couplings", "method": {"name": "r²SCAN", "program": "dft", "known_error": "In our tests on 74 crystals, 83 quadrupole couplings of various elements lay typically 10% from the measured ones, and within 25% four times in five, though small ones can be far off."}, "notes": ["The gradients are for atoms at rest. Vzz is the tensor's principal value of largest size. A coupling is the size of eQVzz/h, for the isotope's tabulated quadrupole moment Q (Stone, IAEA, INDC(NDS)-0833, 2021). A site's number counts its element's sites in the structure's order.", "Spin–orbit coupling is left out, which can move the gradients at and beside In and Pb. In our tests it moved some heavy elements' by next to nothing, and Bi's in Bi₂Se₃ by over half.", "We haven't compared a gradient at Pb with measurement, so the known error doesn't cover it."], "caution": "Some of these results are doubtful; see the notes after them.", "structure": {"cell": {"a": 8.907, "c": 6.01}, "sites": [["Zr", "4d", "1/3", "2/3", 0], ["Zr", "6g", 0.2789, 0, 0.25], ["In", "2b", 0, 0, 0], ["Pb", "6g", 0.6168, 0, 0.25]], "relaxed_in": "r²SCAN", "starting_structure": "a calculated one from the Materials Project"}, "values": {"sites": {"Zr1": {"Vzz_1e21_V_per_m2": 0.01}, "Zr2": {"Vzz_1e21_V_per_m2": 1.02, "asymmetry": 0.43, "isotope": "91Zr", "quadrupole_coupling_size_MHz": 4.34, "highest_NQR_line_MHz": 1.26}, "In": {"Vzz_1e21_V_per_m2": 6.51, "asymmetry": 0.0, "Vzz_axis": "along c (towards a neighbouring In)", "isotope": "115In", "quadrupole_coupling_size_MHz": 122, "highest_NQR_line_MHz": 20.3}, "Pb": {"Vzz_1e21_V_per_m2": -13.3, "asymmetry": 0.73}}}, "ground_state": {"method": "r²SCAN", "program": "dft", "energy_above_hull_meV_per_atom": 0, "magnetic_order": "none"}, "notes_on_the_results": {"notes": ["At In, a coarser mesh of k-points changes the gradient by 9%.", "By Löwdin's projections, In's p orbital along the axis of Vzz holds 0.73 electrons, and the two across it 0.81 each on average. These counts move charge from anions to cations, so they compare only between sites with like neighbours, and to about 0.03 electron. In our tests an imbalance of under 0.2 electron followed the gradient poorly.", "At Zr1, Zr2 and Pb, a coarser mesh of k-points may change the gradient by up to a quarter, or by 0.04 × 10²¹ V/m² where it is small.", "At Zr1 the asymmetry comes out as 0.00, and 91Zr's coupling and highest NQR line as 0.05 and 0.015 MHz. Only Vzz is given as a value, and it shows only that the gradient is near zero, since in a metal so small a one may be mostly the k-mesh's noise."]}, "run_times": {"this_property": ["r²SCAN single point with electric field gradients, 2 runs (18 atoms): 14 s (288 k-points) and 17 s (539 k-points) on 16 vCPUs (AMD EPYC).", "r²SCAN single point (18 atoms, 288 k-points): 20 s on 16 vCPUs (AMD EPYC).", "Together these used 14 vCPU-minutes."]}}